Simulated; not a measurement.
{"formula": "Au6In2Si", "space_group": "R-3m", "property": "relaxed structure and formation energy", "method": {"name": "r²SCAN", "program": "dft", "known_error": "On alloys and other crystals with few anions or none in our tests, it missed measured formation enthalpies by 0.05 eV per atom and volumes by 1.5% on average. Its competing phases and elements may have used any of our builds. Put on one zero, their energies agreed within 0.13 meV per atom in nine of ten, but about one magnetic run in fifty ended in another state."}, "notes": ["A learned potential took the relaxation's first steps, and DFT finished it. No distortion of lower symmetry was looked for, except any that an order of spins or orbitals brings, so the crystal may be unstable against one.", "The values with spin–orbit coupling rest on a further run, with no atom moved. All the others leave it out.", "The hull is built from a list of measured and predicted phases of these elements, in the same method. Most of those were relaxed by a learned potential and then loosely by DFT, which in a few left the potential's cell as it was.", "In our tests the cohesive energies of 22 transition metals missed by 0.4 eV per atom on average, and a compound carries its elements' errors in proportion.", "The states at the Fermi level are averaged over about 0.1 eV.", "The formation energy is relative to fcc Au, tetragonal In and diamond Si.", "Our list of phases has no other structure of this formula, so none was compared."], "structure": {"cell": {"a": 6.888, "c": 12.751}, "sites": [["Au", "18h", 0.141, 0.859, 0.5915], ["In", "6c", 0, 0, 0.2234], ["Si", "3a", 0, 0, 0]], "relaxed_in": "r²SCAN", "before_relaxation": {"source": "a calculated one from the Alexandria database", "space_group": "R-3m", "cell": {"a": 6.9, "c": 13.139}, "sites": [["Au", "18h", 0.1417, 0.8583, 0.5905], ["In", "6c", 0, 0, 0.2243], ["Si", "3a", 0, 0, 0]]}}, "values": {"formation_energy_eV_per_atom": -0.085, "energy_above_hull_meV_per_atom": 50, "cohesive_energy_eV_per_atom": 3.42, "band_gap_eV": 0.0, "states_at_fermi_level_per_eV_per_atom": 0.31, "unenhanced_sommerfeld_coefficient_mJ_per_K2_per_mol_of_atoms": 0.73, "density_g_per_cm3": 13.69, "volume_Å3_per_atom": 19.4, "magnetic_order": "none", "formation_energy_with_spin_orbit_eV_per_atom": -0.089, "band_gap_with_spin_orbit_eV": 0.0, "states_at_fermi_level_with_spin_orbit_per_eV_per_atom": 0.31, "dimensions_of_bonding": 3, "is_polar": false, "nearest_neighbours_Å": {"Au–Si": 2.49, "In–Si": 2.85}, "neighbours": {"Au": "1 Si at 2.49 Å, 6 Au (2 at 2.88, 2 at 2.91 and 2 at 2.99 Å) and 4 In (1 at 2.90, 1 at 2.97 and 2 at 3.49 Å)", "In": "1 Si at 2.85 Å and 12 Au (3 at 2.90, 3 at 2.97 and 6 at 3.49 Å)", "Si": "6 Au at 2.49 Å and 2 In at 2.85 Å"}, "lowest_mixture_of_other_formulas": [{"formula": "Au4Si", "space_group": "I-42m", "share_of_atoms": 0.556, "formation_energy_eV_per_atom": -0.019, "structure_is_from": "OQMD"}, {"formula": "AuIn", "space_group": "Cmcm", "share_of_atoms": 0.444, "formation_energy_eV_per_atom": -0.28, "structure_is_from": "our own calculations"}], "energy_above_that_mixture_meV_per_atom": 50}, "notes_on_the_results": {"notes": ["No lower state came from starting with parallel spins."]}, "run_times": {"relaxation_and_ground_state": ["The learned potential PET-MAD, first guess at the structure, which DFT may not use (9 atoms): 12 s on 4 vCPUs (AMD EPYC).", "r²SCAN single point, 5 runs (9 atoms): from 8 s (175 k-points, light settings) to 20 s (676 k-points) on 4 vCPUs (AMD EPYC), summing to 65 s.", "r²SCAN relaxation (9 atoms, 256 k-points, 5 steps): 9 s on 16 vCPUs (AMD EPYC).", "r²SCAN single point with band energies (9 atoms, 7×7×7 k-mesh, bands at 162 k-points): 12 s on 16 vCPUs (AMD EPYC).", "r²SCAN single point with density of states (9 atoms, 5×5×5 k-mesh, 10×10×10 k-mesh for the density of states): 21 s on 4 vCPUs (AMD EPYC).", "r²SCAN+SOC single point with density of states (9 atoms, 5×5×5 k-mesh, 10×10×10 k-mesh for the density of states): 20 s on 16 vCPUs (AMD EPYC).", "Together these used 17 vCPU-minutes."]}}